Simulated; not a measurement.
{"formula": "BaIrAl2", "space_group": "Cmcm", "property": "electron–phonon coupling and superconductivity", "method": {"name": "Harmonic phonons and their coupling to the electrons by linear response in PBEsol, with spin–orbit coupling, and then the isotropic Eliashberg equations, with an assumed μ* of 0.13, the conventional value (arXiv:cond-mat/9604124), which we take at the phonons' root mean square energy", "program": "dft", "known_error": "In our tests on 11 heavy superconductors it gave 0.4 to 3.4 times the measured transition temperatures, and typically 0.8 times."}, "notes": ["The mesh of phonons stands for a supercell 11 Å wide. The electrons' smearing of 0.4 eV, with which the phonons were calculated, can hide a weak charge-density wave. For the sums over the Fermi surface, the phonons and their coupling were interpolated onto a much denser mesh.", "Our own script gets the gap at 0 K, which is Δ and not 2Δ, from the isotropic transition by Mitrović's fit, the coherence length from that gap, and the penetration depth from λ and the plasma energy, as means over directions for a crystal without defects.", "It's in PBEsol since we don't run r²SCAN's linear response with spin–orbit coupling."], "caution": "Some of these results are doubtful; see the notes after them.", "values": {"electron_phonon_coupling_lambda": 0.42, "lambda_by_the_element_that_moves": {"Ba": 0.14, "Ir": 0.13, "Al": 0.16}, "three_lowest_branches_share_of_lambda_percent": 24, "most_strongly_coupled_share_of_the_zone_that_gives_half_of_lambda_percent": 40, "superconducting_temperature_K": 0.35, "superconducting_temperature_at_other_mu_star_K": {"0.10": 0.75, "0.16": 0.14}, "superconducting_temperature_anisotropic_K": 0.35, "superconducting_temperature_by_mcmillans_formula_K": 0.43, "superconducting_temperature_by_allen_and_dynes_formula_K": 0.43, "superconducting_gap_meV": 0.053, "london_penetration_depth_nm": 74, "coherence_length_nm": 1200, "sommerfeld_coefficient_with_phonon_enhancement_mJ_per_K2_per_mol_of_formula_units": 6.6, "states_of_both_spins_at_fermi_level_per_eV_per_atom": 0.49, "plasma_energy_eV": 3.2, "root_mean_square_fermi_speed_1e6_m_per_s": 0.43, "coupling_weighted_logarithmic_mean_phonon_energy_meV": 13, "coupling_weighted_root_mean_square_phonon_energy_meV": 19, "lambda_times_mean_square_phonon_energy_meV2": 160, "phonon_energy_below_which_half_of_lambda_lies_meV": 12, "highest_phonon_energy_meV": 46}, "structure": {"cell": {"a": 4.276, "b": 12.299, "c": 7.306}, "sites": [["Ba", "4c", 0, 0.043, 0.25], ["Ir", "4c", 0, 0.7827, 0.25], ["Al", "8f", 0, 0.3054, 0.0642]], "relaxed_in": "r²SCAN", "starting_structure": "a calculated one from the Alexandria database"}, "ground_state": {"method": "r²SCAN", "program": "dft", "energy_above_hull_meV_per_atom": 0, "magnetic_order": "none"}, "notes_on_the_results": {"notes": ["The values aren't for the structure given, but for the one to which it relaxes again in PBEsol without spin–orbit coupling, where its volume is 3.8% smaller and its cell's proportions change by 2%.", "The anisotropic transition temperature is from equations that let the gap vary over the Fermi surface, and follow the density of states away from the Fermi level. At a quarter of that temperature, the middle 90% of the states at the Fermi level have gaps of 0.047 to 0.062 meV, a spread of 29% of their mean. With a transition under 1 K, that spread is unsure, and isn't among the values.", "With an eighth of the points on the mesh for the Fermi surface, λ comes out within 1%, and the transition within 0.1 K. The density of states on the mesh for the Fermi surface is 4% above the converged one, so λ is probably about as much too high. The figure that is given for the states at the Fermi level is the converged one, and not the mesh's. The phonons' own mesh wasn't refined. At q = (0, 0, 0.5), q = (0, 1, 0), q = (0.5, 0.5, 0) and q = (0.5, 0.5, 0.5) in the reciprocal axes of the cell that is given, where a distortion would double the primitive cell, the phonons are merely interpolated, so an instability there could be missed."]}, "run_times": {"this_property": ["PBEsol single point, 2 runs (8 atoms): 9 s (48 k-points) and 18 s (540 k-points) on 4 vCPUs (Intel Xeon).", "PBEsol relaxation (8 atoms, 225 k-points, 6 steps): 18 s on 4 vCPUs (Intel Xeon).", "PBEsol+SOC DFPT electron–phonon coupling with its ground state, Boltzmann resistivity and Eliashberg equations (8 atoms, 162 k-points, 6-point q-mesh, 3,072-point fine k- and q-mesh): 2.0 h on 60 vCPUs (Intel Xeon).", "Together these used 121 vCPU-hours."]}}